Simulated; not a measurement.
{"formula": "Ca2Zn3Ga4Ge", "space_group": "P-4m2", "property": "surface energy and work function", "of": {"face": "(0 0 1)", "terminations": ["half a plane of Ca, with Zn at 1.18 Å beneath it as cut", "half a plane of Ca, with Ga at 1.26 Å beneath it as cut"]}, "method": {"name": "r²SCAN on a slab", "program": "dft", "known_error": "In our r²SCAN tests, work functions were 0.2 eV too low on average and up to 0.7 (37 faces of 16 crystals), and five elements' mean surface energies within 21% of measurement; compounds' are untested."}, "notes": ["The surface stress is rough: in our test on one face of a metal, it went from 0.8 to 1.9 N/m with the mesh and the thickness.", "The cut leaves half of one plane on each side, and a face that ends in a whole plane can have very different values.", "The cut breaks 23.1 Ca–Ga (3.20 to 3.39 Å), 17.3 Ca–Zn (3.17 to 3.51 Å), 5.8 Ca–Ge (3.51 Å) and 5.8 Zn–Ga (2.44 Å) bonds per nm², for the two new faces together.", "The slab's two sides differ, so its energy and stress are their means, and any pair of numbers is in the order of the terminations.", "The slab is bare and stoichiometric. A learned potential (PET-OMat) chose its cut and starting positions, from which r²SCAN relaxed it, with its middle held. A reconstruction may have been missed, and no other thickness was tried."], "structure": {"cell": {"a": 4.161, "c": 10.999}, "sites": [["Ca", "2g", 0, 0.5, 0.257], ["Zn", "1a", 0, 0, 0], ["Zn", "2g", 0, 0.5, 0.6358], ["Ga", "1c", 0.5, 0.5, 0.5], ["Ga", "1d", 0, 0, 0.5], ["Ga", "2g", 0, 0.5, 0.8579], ["Ge", "1b", 0.5, 0.5, 0]], "relaxed_in": "r²SCAN", "starting_structure": "a calculated one from the Alexandria database", "slab": {"atoms": 20, "thickness_A": 11.0, "surface_cell": {"a": 4.16, "b": 8.32, "gamma": 90.0}}}, "values": {"mean_surface_energy_J_per_m2": 1.18, "work_function_eV": [2.93, 3.27], "mean_tensile_surface_stress_averaged_over_directions_N_per_m": 0.4, "outer_atoms_move_out_from_slab_middle_A": [{"Ca": -0.34}, {"Ca": -0.5}]}, "ground_state": {"method": "r²SCAN", "program": "dft", "energy_above_hull_meV_per_atom": 52, "magnetic_order": "none"}, "notes_on_the_results": {"notes": ["Another cut of this face gives 1.11 J/m², as the mean of its two sides."]}, "run_times": {"this_property": ["The learned potential PET-OMat, first guess at the structure, which DFT may not use (10 atoms): 13 s on 4 vCPUs (AMD EPYC).", "The learned potential PET-OMat, screening and relaxations of candidate slabs, 3 runs (at most 112 atoms): from 28 s (1 face) to 5.2 min (13 faces) on 16 vCPUs, summing to 6.2 min.", "r²SCAN relaxation in a fixed cell, 4 runs (cell with vacuum): from 20 s (10 atoms, 81 k-points, 4 steps) to 62 s (30 atoms, 36 k-points, 4 steps) on 16 vCPUs, summing to 3.0 min.", "r²SCAN single point, 7 runs: from 11 s (10 atoms, 1,014 k-points) to 3.2 min (40 atoms, 50 k-points, cell with vacuum) on 16 vCPUs, summing to 6.8 min.", "r²SCAN single point (10 atoms, 169 k-points, cell with vacuum): 77 s on 4 vCPUs (Intel Xeon).", "Together these used 4.4 vCPU-hours.", "These runs were for 4 cuts of its faces together."]}}